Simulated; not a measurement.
{"formula": "HfTi2As2", "space_group": "P4/mbm", "property": "electric field gradients and quadrupole couplings", "method": {"name": "r²SCAN", "program": "our DFT code", "known_error": "In our tests on 74 crystals, 83 quadrupole couplings of various elements lay typically 10% from the measured ones, and within 25% four times in five, though small ones can be far off."}, "notes": ["The gradients are for atoms at rest. Vzz is the tensor's principal value of largest size. A coupling is the size of eQVzz/h, for the isotope's tabulated quadrupole moment Q (Stone, IAEA, INDC(NDS)-0833, 2021).", "Spin–orbit coupling is left out, which can move the gradients at and beside Hf. In our tests it moved some heavy elements' by next to nothing, and Bi's in Bi₂Se₃ by over half."], "caution": "Some of these results are doubtful; see the notes after them.", "structure": {"cell": {"a": 7.05, "c": 3.399}, "sites": [["Hf", "2a", 0, 0, 0], ["Ti", "4h", 0.1486, 0.6486, 0.5], ["As", "4g", 0.3542, 0.8542, 0]], "relaxed_in": "r²SCAN", "starting_structure": "a calculated one from the Alexandria database"}, "values": {"sites": {"Hf": {"Vzz_1e21_V_per_m2": -12.3, "asymmetry": 0.0, "isotope": "177Hf", "quadrupole_coupling_size_MHz": 999, "highest_NQR_line_MHz": 214}, "Ti": {"Vzz_1e21_V_per_m2": 2.98, "asymmetry": 0.77, "isotope": "49Ti", "quadrupole_coupling_size_MHz": 17.8, "highest_NQR_line_MHz": 3.57}, "As": {"Vzz_1e21_V_per_m2": 4.61, "asymmetry": 0.72, "Vzz_axis": "at right angles to c (towards a neighbouring As)", "isotope": "75As", "quadrupole_coupling_size_MHz": 34.7, "highest_NQR_line_MHz": 18.8}}}, "ground_state": {"method": "r²SCAN", "program": "our DFT code", "energy_above_hull_meV_per_atom": 106, "magnetic_order": "none"}, "repeats": [{"of": "a calculation of field gradients", "report": ["Electric field gradients at As, by VASP in r²SCAN, for the crystal at rest. Vzz is the tensor's principal value of largest size, in 10²¹ V/m², and η its asymmetry. C_Q is the size of eQVzz/h, for ⁷⁵As, which has spin 3/2 and Q = +311 mb. Every atom is held where it was in our DFT code's calculation of the field gradients.", "As: Vzz = +4.36 at right angles to c (towards a neighbouring As) and η = 0.77, so ⁷⁵As has C_Q = 32.8 MHz and its NQR line at 17.9 MHz.", "Vzz at other sites: Hf −11.8, Ti +2.85.", "Spin–orbit coupling is left out, which can move the gradients at and beside Hf.", "In our tests in r²SCAN, gradients of over 10²¹ V/m² differed between the two codes by 2.5% in the median, and by 14% or more at one site in ten.", "The number of sites follows from the structure, which the repeat holds, so it isn't checked."]}], "notes_on_the_results": {"notes": ["By Löwdin's projections, As's p orbital along the axis of Vzz holds 1.23 electrons, and the two across it 1.31 each on average. These counts move charge from anions to cations, so they compare only between sites with like neighbours, and to about 0.03 electron. In our tests an imbalance of under 0.2 electron followed the gradient poorly.", "At Hf and Ti, a coarser mesh of k-points may change the gradient by up to a quarter, or by 0.04 × 10²¹ V/m² where it is small."]}, "run_times": {"this_property": ["Our DFT code, r²SCAN single point with electric field gradients (10 atoms, 2,352 k-points): 27 s on 16 vCPUs (Intel Xeon).", "Our DFT code, r²SCAN single point with electric field gradients (10 atoms, 1,100 k-points): 64 s on 4 vCPUs (Intel Xeon).", "Our DFT code, r²SCAN single point (10 atoms, 500 k-points): 54 s on 4 vCPUs (Intel Xeon).", "Together these used 15 vCPU-minutes."]}}